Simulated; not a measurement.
{"material": "amorphous Ti₆₂Bi₃₈ oxide", "nominal_atomic_percent": {"Bi": 13.52, "O": 64.41, "Ti": 22.06}, "how_its_cells_were_made": "The learned potential PET-MAD-S 1.6 cooled 6 melts of about 103 atoms (starting temperature 3200 to 3900 K) at 71 to 87 K/ps, with its pressure corrected to DFT's, to 45% of their starting temperature, and then to 300 K in a few ps. VASP, in r²SCAN+rVV10 without spin, then relaxed each glass's atoms and volume at 0 K. Springs kept the hot anions from pairing. So fast a quench leaves more disorder than a real glass has, and the composition may really crystallise or unmix.", "cell": "Number 4 of 6. One cell's values scatter about the glass's.", "atoms_in_the_cell": {"Bi": 14, "O": 65, "Ti": 22}, "structure": {"method": "A learned potential's quench, last relaxed in r²SCAN+rVV10 by our DFT code.", "cubic_cell_side_angstrom": 11.005, "positions_angstrom": {"Bi": [[6.67, 7.41, 8.39], [5.09, 8.82, 4.42], [1.41, 4.75, 7.72], [4.6, 5.9, 1.41], [10.19, 2.6, 5.57], [3.14, 8.06, 9.54], [7.01, 0.8, 5.6], [1.09, 0.44, 3.38], [9.58, 9.06, 3.76], [0.79, 5.9, 0.68], [0.93, 0.11, 7.63], [1.86, 8.26, 5.51], [6.36, 3.1, 0.24], [8.74, 0.72, 1.64]], "O": [[10.67, 4.68, 5.62], [7.72, 9.41, 8.49], [10.09, 4.89, 8.28], [0.47, 6.72, 7.15], [3.0, 8.9, 3.68], [9.27, 6.81, 5.1], [4.9, 1.66, 1.05], [8.53, 9.48, 5.55], [0.66, 4.42, 3.15], [0.66, 8.59, 10.15], [6.6, 9.77, 0.01], [9.46, 0.19, 7.41], [0.82, 7.02, 4.11], [6.5, 2.09, 3.17], [8.22, 4.64, 3.83], [10.9, 9.11, 7.79], [8.29, 2.55, 7.62], [4.69, 4.31, 10.89], [3.62, 10.89, 2.16], [10.97, 2.33, 7.49], [3.15, 3.78, 8.74], [9.94, 6.41, 10.36], [5.36, 0.13, 4.39], [9.77, 10.15, 0.7], [1.54, 0.6, 0.76], [2.78, 7.24, 0.91], [8.62, 4.48, 0.76], [1.04, 2.22, 4.66], [5.03, 8.49, 1.99], [2.87, 4.43, 5.44], [9.75, 6.36, 2.39], [9.88, 2.87, 9.99], [1.15, 9.3, 1.79], [5.75, 5.21, 4.73], [3.46, 2.27, 3.54], [7.88, 0.88, 9.71], [7.3, 7.0, 0.8], [5.59, 3.08, 8.76], [3.34, 6.04, 7.62], [4.82, 0.53, 9.66], [0.54, 9.96, 4.91], [3.23, 4.79, 2.61], [5.58, 5.19, 7.4], [5.14, 9.05, 8.63], [6.52, 7.5, 6.18], [9.85, 0.27, 3.41], [3.9, 9.59, 6.07], [10.54, 1.94, 1.41], [7.52, 4.7, 9.25], [2.62, 9.93, 8.38], [4.87, 6.57, 9.83], [2.65, 1.72, 10.08], [0.05, 0.57, 9.63], [3.42, 1.2, 7.33], [7.18, 7.15, 3.36], [6.44, 2.92, 5.77], [3.31, 9.68, 0.02], [1.34, 6.18, 9.5], [7.97, 5.12, 6.55], [9.12, 7.4, 7.9], [6.35, 4.49, 2.08], [1.13, 3.87, 0.1], [6.04, 0.22, 7.37], [7.72, 9.76, 2.59], [3.85, 7.04, 5.11]], "Ti": [[9.66, 5.92, 6.78], [2.97, 8.93, 1.82], [6.95, 3.77, 7.45], [6.57, 10.63, 9.4], [4.73, 1.2, 2.94], [4.22, 5.58, 5.97], [10.65, 5.73, 3.91], [10.88, 7.37, 8.93], [8.06, 5.73, 1.95], [0.45, 10.09, 0.19], [9.17, 4.68, 9.93], [4.25, 10.42, 7.57], [6.76, 8.65, 1.46], [6.63, 3.79, 3.89], [4.55, 4.95, 8.97], [3.93, 2.07, 8.79], [9.37, 1.56, 8.74], [7.36, 6.39, 4.99], [0.55, 2.19, 10.96], [2.33, 3.8, 3.79], [9.13, 9.38, 7.27], [3.51, 0.52, 0.26]]}}, "density": {"method": "The volume that VASP's r²SCAN+rVV10 gave after the learned potential's quench.", "known_error": "It was 4% from the measured density (root mean square) in 45 oxide glasses and dense films.", "g_per_cm3": 6.25}, "thermal_conductivity": {"method": "Calculated by the harmonic theory of Allen and Feldman, in r²SCAN+rVV10 without spin, by our plane-wave PAW DFT code. That relaxed the cell's atoms again at its volume, to 0.003 eV/Å, and found its force constants by perturbation theory, at 500 eV and Γ. They were interpolated to 4×4×4 wavevectors, with the long-ranged forces of the Born charges. A mode's diffusivity sums its couplings to the others by the heat flux, and we gave that sum's delta function a Gaussian's standard deviation of 1.1 meV, which is four spacings of the lower half of the modes. The modes have Bose–Einstein statistics, and the structure is frozen at every temperature. Anharmonicity, the long free paths of sound waves, any electrons' heat and a film's interfaces are left out.", "known_error": "It usually reads low, and it failed its check on films. For about 55 bulk oxide glasses at room temperature, it gave a median 0.8 of the measured value, and 0.65 to 1.1 for eight in ten. About a quarter of those were measured as diffusivities, which we multiplied by our own heat capacities. For 19 oxide and nitride films the median was 0.8 too, but that range was 0.5 to 1.6, and it predicted the changes between one laboratory's films no better than assuming none. In–Zn and In–Ga–Zn oxides read 0.45 to 0.75, and no oxide of Hf or Zr could be checked. Other temperatures are nearly unchecked, and the cold values can be much lower still, as Si₃N₄'s was at 100 K.", "at_300_k_w_per_m_k": 0.807, "along_x_y_and_z_at_300_k_w_per_m_k": [0.725, 0.861, 0.834], "by_temperature_w_per_m_k": {"100 K": 0.363, "150 K": 0.529, "200 K": 0.653, "250 K": 0.742, "300 K": 0.807, "400 K": 0.888, "500 K": 0.933, "600 K": 0.96}}, "dielectric_response": {"method": "Perturbation theory in r²SCAN+rVV10 by our DFT code, on a shifted 2×2×2 mesh, with the ions' part from the harmonic modes at Γ. One soft mode can dominate that part in a cell.", "known_error": "These weren't themselves checked against measurements. In 356 oxide cells both constants were a median 2% above those of a method in VASP, whose static constant erred by about 25% against measured oxides. That one was 1.6 to 1.8 times too high for five of nine films with much La or Zr, and only 0.4 to 0.6 of the four highest measured constants, those of Nb₂O₅, SrTa₂O₆, LaLuO₃ and a bismuth borate.", "electronic_dielectric_constant": 5.61, "static_dielectric_constant": 36.7, "mean_born_charges_e": {"Bi": 4.55, "O": -2.74, "Ti": 5.2}}, "run_times": ["r²SCAN+rVV10 relaxation, perturbation theory with a field and Allen–Feldman sums in our DFT code (101 atoms): 769 s on 16 vCPUs (AMD EPYC)."]}